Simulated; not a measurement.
{"formula": "MgGeN2", "space_group": "Pna2_1", "property": "shifts of the vibrations at Γ with pressure", "method": {"name": "harmonic modes at Γ, from force constants by perturbation theory in r²SCAN, in cells with 2% less and more volume, with the shape and atoms relaxed", "program": "The DFT code, with our own scripts for the modes and their slopes", "known_error": "In our tests on 14 insulators without moments, half of 62 measured slopes, all under 10 cm⁻¹ per GPa, were met within 0.4, and nine in ten within 1.1."}, "notes": ["A Grüneisen parameter is −d ln ν/d ln V, and a slope is that times the frequency over the bulk modulus, both at zero pressure and 0 K.", "In our tests, two codes' Grüneisen parameters differed by up to 0.15 for lines above 170 cm⁻¹, and mostly by up to 0.4 for those from 90 to 150, and none under 90 was compared. For a line near 90 cm⁻¹ that pressure softens fast, they were −5.9 and −4.4.", "Polar modes are taken at their transverse frequencies.", "The remaining notes are on the crystal's structure and ground state.", "The gap in r²SCAN is typically 20 to 30% too narrow, by our tests."], "values": {"highest_mode_slope_cm-1_per_GPa": 5.1, "highest_mode_gruneisen_parameter": 1.05, "least_gruneisen_parameter_of_modes_from_50_cm-1": -0.2, "modes": [{"frequency_cm-1": 167, "symmetry": "A1", "allowed_in": "Raman and infrared", "gruneisen_parameter": -0.1, "slope_cm-1_per_GPa": -0.2, "kinetic_energy_and_motion": "Ge 72%, N 16%"}, {"frequency_cm-1": 168, "symmetry": "A2", "allowed_in": "Raman", "gruneisen_parameter": -0.1, "slope_cm-1_per_GPa": -0.1, "kinetic_energy_and_motion": "Ge 65%, N 19%, Mg 16%"}, {"frequency_cm-1": 169, "symmetry": "B1", "allowed_in": "Raman and infrared", "gruneisen_parameter": -0.2, "slope_cm-1_per_GPa": -0.2, "kinetic_energy_and_motion": "Ge 59%, Mg 22%, N 19%"}, {"frequency_cm-1": 199, "symmetry": "A2", "allowed_in": "Raman", "gruneisen_parameter": 0.22, "slope_cm-1_per_GPa": 0.3, "kinetic_energy_and_motion": "Ge 84%"}, {"frequency_cm-1": 229, "symmetry": "B1", "allowed_in": "Raman and infrared", "gruneisen_parameter": 0.43, "slope_cm-1_per_GPa": 0.6, "kinetic_energy_and_motion": "Ge 57%, Mg 30%"}, {"frequency_cm-1": 233, "symmetry": "B2", "allowed_in": "Raman and infrared", "gruneisen_parameter": 0.45, "slope_cm-1_per_GPa": 0.7, "kinetic_energy_and_motion": "Ge 62%, Mg 24%"}, {"frequency_cm-1": 236, "symmetry": "A1", "allowed_in": "Raman and infrared", "gruneisen_parameter": 0.37, "slope_cm-1_per_GPa": 0.5, "kinetic_energy_and_motion": "Mg 56%, Ge 24%, N 20%"}, {"frequency_cm-1": 250, "symmetry": "A2", "allowed_in": "Raman", "gruneisen_parameter": 0.89, "slope_cm-1_per_GPa": 1.4, "kinetic_energy_and_motion": "Mg 87%"}, {"frequency_cm-1": 260, "symmetry": "A1", "allowed_in": "Raman and infrared", "gruneisen_parameter": 0.2, "slope_cm-1_per_GPa": 0.3, "kinetic_energy_and_motion": "Ge 58%, Mg 28%"}, {"frequency_cm-1": 289, "symmetry": "B2", "allowed_in": "Raman and infrared", "gruneisen_parameter": 0.47, "slope_cm-1_per_GPa": 0.8, "kinetic_energy_and_motion": "Ge 85%"}, {"frequency_cm-1": 297, "symmetry": "B1", "allowed_in": "Raman and infrared", "gruneisen_parameter": 0.8, "slope_cm-1_per_GPa": 1.5, "kinetic_energy_and_motion": "Mg 62%, Ge 29%"}, {"frequency_cm-1": 298, "symmetry": "A1", "allowed_in": "Raman and infrared", "gruneisen_parameter": 0.89, "slope_cm-1_per_GPa": 1.6, "kinetic_energy_and_motion": "Mg 67%, Ge 27%"}, {"frequency_cm-1": 302, "symmetry": "A2", "allowed_in": "Raman", "gruneisen_parameter": 0.67, "slope_cm-1_per_GPa": 1.2, "kinetic_energy_and_motion": "Ge 69%, Mg 24%"}, {"frequency_cm-1": 319, "symmetry": "B2", "allowed_in": "Raman and infrared", "gruneisen_parameter": 1.09, "slope_cm-1_per_GPa": 2.1, "kinetic_energy_and_motion": "Mg 92%"}, {"frequency_cm-1": 328, "symmetry": "B1", "allowed_in": "Raman and infrared", "gruneisen_parameter": 1.06, "slope_cm-1_per_GPa": 2.1, "kinetic_energy_and_motion": "Mg 49%, Ge 27%, N 24%"}, {"frequency_cm-1": 329, "symmetry": "A2", "allowed_in": "Raman", "gruneisen_parameter": 0.79, "slope_cm-1_per_GPa": 1.6, "kinetic_energy_and_motion": "Mg 52%, N 30%, Ge 18%"}, {"frequency_cm-1": 357, "symmetry": "B2", "allowed_in": "Raman and infrared", "gruneisen_parameter": 1.26, "slope_cm-1_per_GPa": 2.8, "kinetic_energy_and_motion": "Mg 55%, Ge 38%"}, {"frequency_cm-1": 368, "symmetry": "A1", "allowed_in": "Raman and infrared", "gruneisen_parameter": 1.23, "slope_cm-1_per_GPa": 2.8, "kinetic_energy_and_motion": "Mg 68%, Ge 27%"}, {"frequency_cm-1": 375, "symmetry": "A2", "allowed_in": "Raman", "gruneisen_parameter": 0.83, "slope_cm-1_per_GPa": 1.9, "kinetic_energy_and_motion": "Mg 62%, Ge 29%"}, {"frequency_cm-1": 388, "symmetry": "B2", "allowed_in": "Raman and infrared", "gruneisen_parameter": 1.2, "slope_cm-1_per_GPa": 2.9, "kinetic_energy_and_motion": "Mg 69%, Ge 23%"}, {"frequency_cm-1": 402, "symmetry": "B1", "allowed_in": "Raman and infrared", "gruneisen_parameter": 1.37, "slope_cm-1_per_GPa": 3.4, "kinetic_energy_and_motion": "Mg 67%, Ge 31%"}, {"frequency_cm-1": 462, "symmetry": "A2", "allowed_in": "Raman", "gruneisen_parameter": 2.08, "slope_cm-1_per_GPa": 5.9, "kinetic_energy_and_motion": "N 67%, Mg 31%"}, {"frequency_cm-1": 475, "symmetry": "A1", "allowed_in": "Raman and infrared", "gruneisen_parameter": 1.84, "slope_cm-1_per_GPa": 5.4, "kinetic_energy_and_motion": "N 77%, Mg 18%"}, {"frequency_cm-1": 490, "symmetry": "B2", "allowed_in": "Raman and infrared", "gruneisen_parameter": 1.41, "slope_cm-1_per_GPa": 4.2, "kinetic_energy_and_motion": "N 84%"}, {"frequency_cm-1": 494, "symmetry": "B1", "allowed_in": "Raman and infrared", "gruneisen_parameter": 1.71, "slope_cm-1_per_GPa": 5.2, "kinetic_energy_and_motion": "N 70%, Mg 26%"}, {"frequency_cm-1": 512, "symmetry": "A1", "allowed_in": "Raman and infrared", "gruneisen_parameter": 1.63, "slope_cm-1_per_GPa": 5.1, "kinetic_energy_and_motion": "N 73%, Mg 27%"}, {"frequency_cm-1": 516, "symmetry": "B1", "allowed_in": "Raman and infrared", "gruneisen_parameter": 1.48, "slope_cm-1_per_GPa": 4.7, "kinetic_energy_and_motion": "N 76%, Mg 19%"}, {"frequency_cm-1": 537, "symmetry": "B2", "allowed_in": "Raman and infrared", "gruneisen_parameter": 1.39, "slope_cm-1_per_GPa": 4.6, "kinetic_energy_and_motion": "N 83%"}, {"frequency_cm-1": 542, "symmetry": "A2", "allowed_in": "Raman", "gruneisen_parameter": 1.36, "slope_cm-1_per_GPa": 4.5, "kinetic_energy_and_motion": "N 86%"}, {"frequency_cm-1": 577, "symmetry": "A2", "allowed_in": "Raman", "gruneisen_parameter": 1.51, "slope_cm-1_per_GPa": 5.4, "kinetic_energy_and_motion": "N 83%; stretches Ge–N"}, {"frequency_cm-1": 586, "symmetry": "B1", "allowed_in": "Raman and infrared", "gruneisen_parameter": 1.44, "slope_cm-1_per_GPa": 5.2, "kinetic_energy_and_motion": "N 86%; stretches Ge–N"}, {"frequency_cm-1": 586, "symmetry": "A1", "allowed_in": "Raman and infrared", "gruneisen_parameter": 1.44, "slope_cm-1_per_GPa": 5.2, "kinetic_energy_and_motion": "N 81%; stretches Ge–N"}, {"frequency_cm-1": 596, "symmetry": "A1", "allowed_in": "Raman and infrared", "gruneisen_parameter": 1.31, "slope_cm-1_per_GPa": 4.8, "kinetic_energy_and_motion": "N 99%"}, {"frequency_cm-1": 617, "symmetry": "B2", "allowed_in": "Raman and infrared", "gruneisen_parameter": 1.37, "slope_cm-1_per_GPa": 5.2, "kinetic_energy_and_motion": "N 83%; stretches Ge–N"}, {"frequency_cm-1": 649, "symmetry": "A2", "allowed_in": "Raman", "gruneisen_parameter": 1.26, "slope_cm-1_per_GPa": 5.0, "kinetic_energy_and_motion": "N 89%; stretches Ge–N"}, {"frequency_cm-1": 650, "symmetry": "B2", "allowed_in": "Raman and infrared", "gruneisen_parameter": 1.31, "slope_cm-1_per_GPa": 5.2, "kinetic_energy_and_motion": "N 91%; stretches Ge–N"}, {"frequency_cm-1": 672, "symmetry": "B1", "allowed_in": "Raman and infrared", "gruneisen_parameter": 1.15, "slope_cm-1_per_GPa": 4.8, "kinetic_energy_and_motion": "N 91%; stretches Ge–N"}, {"frequency_cm-1": 694, "symmetry": "A1", "allowed_in": "Raman and infrared", "gruneisen_parameter": 1.29, "slope_cm-1_per_GPa": 5.5, "kinetic_energy_and_motion": "N 92%; stretches Ge–N"}, {"frequency_cm-1": 715, "symmetry": "B1", "allowed_in": "Raman and infrared", "gruneisen_parameter": 1.23, "slope_cm-1_per_GPa": 5.4, "kinetic_energy_and_motion": "N 94%; stretches Ge–N"}, {"frequency_cm-1": 729, "symmetry": "B2", "allowed_in": "Raman and infrared", "gruneisen_parameter": 1.19, "slope_cm-1_per_GPa": 5.4, "kinetic_energy_and_motion": "N 95%; stretches Ge–N"}, {"frequency_cm-1": 737, "symmetry": "A2", "allowed_in": "Raman", "gruneisen_parameter": 1.19, "slope_cm-1_per_GPa": 5.4, "kinetic_energy_and_motion": "N 94%; stretches Ge–N"}, {"frequency_cm-1": 752, "symmetry": "A1", "allowed_in": "Raman and infrared", "gruneisen_parameter": 1.13, "slope_cm-1_per_GPa": 5.2, "kinetic_energy_and_motion": "N 94%; stretches Ge–N"}, {"frequency_cm-1": 774, "symmetry": "A2", "allowed_in": "Raman", "gruneisen_parameter": 1.12, "slope_cm-1_per_GPa": 5.4, "kinetic_energy_and_motion": "N 94%; stretches Ge–N"}, {"frequency_cm-1": 776, "symmetry": "B2", "allowed_in": "Raman and infrared", "gruneisen_parameter": 1.09, "slope_cm-1_per_GPa": 5.2, "kinetic_energy_and_motion": "N 99%; stretches Ge–N"}, {"frequency_cm-1": 793, "symmetry": "B1", "allowed_in": "Raman and infrared", "gruneisen_parameter": 1.05, "slope_cm-1_per_GPa": 5.1, "kinetic_energy_and_motion": "N 94%; stretches Ge–N"}], "bulk_modulus_GPa": 162, "percent_change_of_axes_for_1_percent_of_volume": {"a": 0.34, "b": 0.31, "c": 0.36}}, "structure": {"cell": {"a": 5.497, "b": 6.606, "c": 5.171}, "sites": [["Mg", "4a", 0.0849, 0.1234, 0], ["Ge", "4a", 0.0736, 0.6258, 0.0078], ["N", "4a", 0.0598, 0.6066, 0.3673], ["N", "4a", 0.1006, 0.1439, 0.406]], "relaxed_in": "r²SCAN", "starting_structure": "a calculated one from the Materials Project"}, "ground_state": {"method": "r²SCAN", "program": "dft", "energy_above_hull_meV_per_atom": 0, "magnetic_order": "none"}, "notes_on_the_results": {"notes": ["A separate calculation of its harmonic spectrum, by frozen waves, found no imaginary mode at its own wavevectors.", "The remaining notes are on the crystal's structure and ground state.", "An estimate puts this formula's other structure higher. It rests on a stored DFT result in the DFT code's r²SCAN+rVV10, shifted by a fit to the scale of the DFT code's r²SCAN. Only the shift depends on a structure that a learned potential relaxed."]}, "run_times": {"this_property": ["r²SCAN relaxation in a fixed cell, 6 runs (16 atoms, 200 k-points): from 10 s (2 steps) to 25 s (4 steps) on 16 vCPUs (AMD EPYC), summing to 96 s.", "r²SCAN DFPT Γ-point phonons with their ground state, 3 runs (16 atoms, 54 k-points): 26 to 31 s each on 16 vCPUs (AMD EPYC), summing to 83 s.", "Together these used 48 vCPU-minutes."]}}